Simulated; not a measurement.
{"formula": "ZnBeSe2", "space_group": "I-42d", "property": "Seebeck coefficient against doping and temperature", "of": {"carriers": "electrons"}, "method": {"name": "Boltzmann equation at a constant relaxation time, on r²SCAN's bands with spin–orbit coupling", "program": "The DFT code and BoltzTraP2 26.3.1"}, "notes": ["BoltzTraP2 interpolated the bands from 177 k-points that symmetry leaves distinct, and misses further points near the edges by about 1 meV.", "Each mass is that of one parabolic band with as many electrons and the same conductivity or Seebeck coefficient.", "The values without an axis are for grains of all orientations side by side.", "While one sign of carrier conducts, the coefficient depends on how the relaxation time changes with energy, and not on its length. The second set of values has scattering in proportion to the density of states, which in doped crystals missed measurements by more, nearly always falling short, and sometimes had the wrong sign.", "Doping only moves the Fermi level in the static crystal's bands, which is crude at 10²¹ per cm³. Phonon drag and polarons are left out, and whether the crystal can be so doped or so heated isn't calculated.", "The remaining notes are on the crystal's structure and ground state.", "The gap in r²SCAN is typically 20 to 30% too narrow, by our tests."], "caution": "Some of these results are doubtful; see the notes after them.", "values": {"net_doping_per_cm3": [1e+18, 1e+19, 1e+20, 1e+21], "seebeck_coefficient_microvolt_per_K": {"300 K": [-402, -215, -77, -35], "600 K": [-514, -319, -158, -73], "900 K": [-596, -401, -224, -109]}, "seebeck_coefficient_with_scattering_by_density_of_states_microvolt_per_K": {"300 K": [-326, -156, -30, -10], "600 K": [-432, -240, -73, -15], "900 K": [-494, -298, -119, -23]}, "seebeck_coefficient_by_axis_microvolt_per_K": {"a": {"300 K": [-402, -214, -75, -36], "600 K": [-510, -316, -152, -77], "900 K": [-592, -396, -220, -116]}, "c": {"300 K": [-403, -215, -84, -33], "600 K": [-526, -333, -177, -63], "900 K": [-612, -416, -238, -89]}}, "conductivity_over_relaxation_time_1e18_per_ohm_m_s": {"300 K": [0.091, 0.89, 8.0, 58], "600 K": [0.082, 0.81, 7.5, 56], "900 K": [0.073, 0.73, 6.9, 54]}, "conductivity_over_relaxation_time_by_axis_1e18_per_ohm_m_s": {"a": {"300 K": [0.11, 1.1, 9.4, 60], "600 K": [0.096, 0.95, 8.6, 60], "900 K": [0.084, 0.83, 7.7, 59]}, "c": {"300 K": [0.058, 0.57, 5.2, 53], "600 K": [0.055, 0.54, 5.3, 49], "900 K": [0.052, 0.52, 5.1, 44]}}, "fermi_level_above_the_conduction_band_bottom_eV": {"300 K": [-0.05, 0.02, 0.15, 0.41], "600 K": [-0.17, -0.04, 0.12, 0.4], "900 K": [-0.31, -0.13, 0.07, 0.37]}, "conductivity_mass_in_electron_masses": {"300 K": [0.31, 0.32, 0.35, 0.49], "600 K": [0.34, 0.35, 0.38, 0.5], "900 K": [0.38, 0.39, 0.41, 0.53]}, "seebeck_mass_in_electron_masses": {"300 K": [0.49, 0.51, 0.58, 1.2], "600 K": [0.58, 0.59, 0.71, 1.2], "900 K": [0.74, 0.75, 0.85, 1.3]}, "highest_power_factor_over_relaxation_time_1e10_W_per_m_K2_s": {"300 K": 8.2, "600 K": 30, "900 K": 64}, "doping_at_that_power_factor_per_cm3": {"300 K": 4e+20, "600 K": 1e+21, "900 K": 1e+21}, "seebeck_coefficient_at_that_power_factor_microvolt_per_K": {"300 K": -53, "600 K": -73, "900 K": -109}, "with_a_coefficient_of_at_least_100_microvolt_per_K": {"highest_power_factor_over_relaxation_time_1e10_W_per_m_K2_s": {"300 K": 4.9, "600 K": 28}, "doping_at_that_power_factor_per_cm3": {"300 K": 4e+19, "600 K": 4e+20}, "seebeck_coefficient_at_that_power_factor_microvolt_per_K": {"300 K": -127, "600 K": -100}}, "gap_of_these_bands_eV": 3.03}, "structure": {"cell": {"a": 5.434, "c": 10.711}, "sites": [["Zn", "4a", 0, 0, 0], ["Be", "4b", 0, 0, 0.5], ["Se", "8d", 0.2815, 0.25, 0.125]], "relaxed_in": "r²SCAN", "starting_structure": "a calculated one, made by putting other elements into a structure from the Materials Project or the Crystallography Open Database and relaxing it with the learned potential PET-OMat"}, "ground_state": {"method": "r²SCAN", "program": "dft", "energy_above_hull_meV_per_atom": 10, "magnetic_order": "none"}, "notes_on_the_results": {"notes": ["The bands have a gap of 3.03 eV, against a gap of 3.15 eV without spin–orbit coupling.", "Within 0.3 eV of their bottom, the conduction bands have minima at Γ (one valley, shared by 2 bands) and at the zone-boundary point k = (0, 0, 1) (one valley, shared by 2 bands, 0.21 eV higher). Here k is in the reciprocal axes of the conventional cell. Valleys with a barrier of under 15 meV between them count as one.", "The highest power factor is sought among the dopings of 10¹⁷ to 10²¹ per cm³ that give the coefficient the carriers' own sign, and leave the Fermi level within 0.5 eV of the gap. At 600 and 900 K it is still rising at one of those limits. At 300 and 600 K its coefficient is under 100 μV/K in size, so the carriers' own conduction of heat would leave a poor thermoelectric."], "on_the_method": {"known_error": "In our only tests with gaps over 1 eV in r²SCAN, on three oxides and TiCoSb, whose gaps reach 2.2 eV, it fell short of all 14 measured coefficients, typically by a third."}}, "run_times": {"this_property": ["r²SCAN+SOC single point with band energies, 3 runs (8 atoms, 75 k-points): from 18 s (bands at 30 k-points) to 26 s (bands at 100 k-points) on 16 vCPUs, summing to 68 s.", "BoltzTraP2, band interpolation and Boltzmann transport (8 atoms, 18 bands, 177 irreducible k-points): 9 s on 4 vCPUs (AMD EPYC).", "BoltzTraP2, band interpolation and search for valleys (8 atoms, 18 bands, 177 irreducible k-points): 5 s on 4 vCPUs (AMD EPYC).", "Together these used 19 vCPU-minutes."]}}